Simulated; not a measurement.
{"formula": "RuAs2", "space_group": "Pnnm", "property": "formation and cohesive energy", "units": {"formation energy": "eV per atom", "cohesive energy": "eV per atom"}, "notes": ["The measured volume is a single paper's, mostly at room temperature, and other papers' can differ from it by 1 or 2%.", "These energies are for 0 K, without zero-point motion, and without spin–orbit coupling unless their method names it.", "The starting structure is a measured one from the Crystallography Open Database, with 6 atoms in the primitive cell.", "A method without structure_from relaxed the crystal itself. Its time sums all of its runs on this crystal, with any search of magnetic orders. A method with structure_from starts from that ground state, whose runs its time leaves out, and so does one with relaxed_again_from, which then relaxes the crystal by its own method. Runs on elements and free atoms, which many crystals share, are mostly left out too. Machines differ, so like runs' times can differ severalfold. K-points are counted before symmetry."], "calculated": {"the local density approximation": [{"method": "LDA", "program": "our DFT code", "notes": ["Its PAW files were made for PBE, and in tests two programs' LDA formation energies typically differed by 0.01 eV per atom, and by 0.02 in oxides."], "values": {"formation energy": -0.43}, "volume_above_measured_percent": -2.2, "vCPU_hours": 0.052, "longest_run": "Our DFT code, LDA relaxation (6 atoms, 200 k-points, 6 steps): 13 s on 4 vCPUs (AMD EPYC)"}], "GGAs": [{"method": "AM05", "program": "VASP 6.6.1", "values": {"formation energy": -0.418}, "volume_above_measured_percent": -0.9}, {"method": "BLYP", "program": "our DFT code", "values": {"formation energy": -0.239}, "volume_above_measured_percent": 10.0, "vCPU_hours": 0.057, "longest_run": "Our DFT code, BLYP single point with band energies (6 atoms, 216 k-points, bands at 212 k-points): 8 s on 4 vCPUs (AMD EPYC)"}, {"method": "PBE", "program": "VASP 6.6.1", "values": {"formation energy": -0.38}, "volume_above_measured_percent": 3.5}, {"method": "PBE", "program": "our DFT code", "values": {"formation energy": -0.383}, "volume_above_measured_percent": 3.4, "vCPU_hours": 0.058, "longest_run": "Our DFT code, PBE relaxation (6 atoms, 168 k-points, 6 steps): 10 s on 4 vCPUs (AMD EPYC)"}, {"method": "PBEsol", "program": "our DFT code", "values": {"formation energy": -0.422}, "volume_above_measured_percent": -0.4, "vCPU_hours": 0.042, "longest_run": "Our DFT code, PBEsol single point with band energies (6 atoms, 224 k-points, bands at 228 k-points): 7 s on 4 vCPUs (AMD EPYC)"}, {"method": "PBEsol", "program": "VASP 6.6.1", "values": {"formation energy": -0.42}, "volume_above_measured_percent": -0.3}, {"method": "revPBE", "program": "our DFT code", "values": {"formation energy": -0.325}, "volume_above_measured_percent": 4.6, "vCPU_hours": 0.05, "longest_run": "Our DFT code, revPBE single point with band energies (6 atoms, 216 k-points, bands at 206 k-points): 7 s on 4 vCPUs (AMD EPYC)"}, {"method": "RPBE", "program": "our DFT code", "values": {"formation energy": -0.308}, "volume_above_measured_percent": 5.2, "vCPU_hours": 0.052, "longest_run": "Our DFT code, RPBE single point with band energies (6 atoms, 216 k-points, bands at 206 k-points): 8 s on 4 vCPUs (AMD EPYC)"}], "GGAs with dispersion forces": [{"method": "BEEF-vdW", "program": "VASP 6.6.1", "values": {"formation energy": -0.309}, "volume_above_measured_percent": 4.9}, {"method": "optB86b-vdW", "program": "VASP 6.6.1", "values": {"formation energy": -0.382}, "volume_above_measured_percent": 1.8}, {"method": "optB88-vdW", "program": "VASP 6.6.1", "values": {"formation energy": -0.357}, "volume_above_measured_percent": 4.1}, {"method": "PBE+D3", "program": "our DFT code", "values": {"formation energy": -0.422}, "volume_above_measured_percent": 0.1, "vCPU_hours": 0.044, "longest_run": "Our DFT code, PBE+D3 single point with band energies (6 atoms, 224 k-points, bands at 228 k-points): 7 s on 4 vCPUs (AMD EPYC)"}, {"method": "rev-vdW-DF2", "program": "VASP 6.6.1", "values": {"formation energy": -0.371}, "volume_above_measured_percent": 2.3}, {"method": "revPBE+D3", "program": "our DFT code", "values": {"formation energy": -0.447}, "volume_above_measured_percent": -1.6, "vCPU_hours": 0.048, "longest_run": "Our DFT code, revPBE+D3 single point with band energies (6 atoms, 240 k-points, bands at 228 k-points): 8 s on 4 vCPUs (AMD EPYC)"}, {"method": "rVV10", "program": "VASP 6.6.1", "values": {"formation energy": -0.303}, "volume_above_measured_percent": 7.3}, {"method": "vdW-DF-cx", "program": "VASP 6.6.1", "values": {"formation energy": -0.398}, "volume_above_measured_percent": 0.4}, {"method": "vdW-DF2", "program": "VASP 6.6.1", "values": {"formation energy": -0.2}, "volume_above_measured_percent": 14.9}, {"method": "vdW-DF3-opt2", "program": "VASP 6.6.1", "values": {"formation energy": -0.373}, "volume_above_measured_percent": 1.9}], "meta-GGAs": [{"method": "LAK", "program": "VASP 6.6.1", "values": {"formation energy": -0.397}, "volume_above_measured_percent": 5.7}, {"method": "MS2", "program": "VASP 6.6.1", "values": {"formation energy": -0.493}, "volume_above_measured_percent": -0.8}, {"method": "OFR2", "program": "VASP 6.6.1", "notes": ["In our tests this functional took one or more elements, which it isn't run on, to energies that seem too low by over 0.1 eV per atom. A compound could do the same."], "values": {"formation energy": -0.443}, "volume_above_measured_percent": 0.4}, {"method": "revTPSS", "program": "VASP 6.6.1", "notes": ["In our tests this functional took one or more elements, which it isn't run on, to energies that seem too low by over 0.1 eV per atom. A compound could do the same."], "values": {"formation energy": -0.402}, "volume_above_measured_percent": -0.2}, {"method": "r²SCAN", "program": "our DFT code", "values": {"formation energy": -0.451, "cohesive energy": 4.46}, "volume_above_measured_percent": 1.6, "vCPU_hours": 0.053, "longest_run": "Our DFT code, r²SCAN single point with band energies (6 atoms, 224 k-points, bands at 228 k-points): 9 s on 4 vCPUs (AMD EPYC)", "notes_on_the_results": {"notes": ["Its formation energy is from hcp Ru (space group P6_3/mmc) and black As (space group Cmce, not its usual form)."]}}, {"method": "r²SCAN", "program": "VASP 6.6.1", "values": {"formation energy": -0.456, "cohesive energy": 4.46}, "volume_above_measured_percent": 1.5, "notes_on_the_results": {"notes": ["Its formation energy is from hcp Ru (space group P6_3/mmc) and black As (space group Cmce, not its usual form)."]}}, {"method": "r²SCAN", "program": "ABINIT 10.8.3", "values": {"formation energy": -0.451}, "volume_above_measured_percent": 1.8, "notes_on_the_results": {"notes": ["Its formation energy is from hcp Ru (space group P6_3/mmc) and black As (space group Cmce, not its usual form)."]}}, {"method": "r²SCAN+D3", "program": "our DFT code", "values": {"formation energy": -0.483}, "volume_above_measured_percent": 0.1, "vCPU_hours": 0.056, "longest_run": "Our DFT code, r²SCAN+D3 single point with band energies (6 atoms, 224 k-points, bands at 228 k-points): 9 s on 4 vCPUs (AMD EPYC)"}, {"method": "r²SCAN+D4", "program": "our DFT code", "values": {"formation energy": -0.479}, "volume_above_measured_percent": 0.6, "vCPU_hours": 0.063, "longest_run": "Our DFT code, r²SCAN+D4 relaxation (6 atoms, 168 k-points, 6 steps): 16 s on 4 vCPUs (AMD EPYC)"}, {"method": "r²SCAN+rVV10", "program": "our DFT code", "values": {"formation energy": -0.467, "cohesive energy": 4.74}, "volume_above_measured_percent": 0.7, "vCPU_hours": 0.088, "longest_run": "Our DFT code, r²SCAN+rVV10 single point with band energies (6 atoms, 224 k-points, bands at 10 k-points): 9 s on 4 vCPUs (AMD EPYC)"}, {"method": "r²SCAN-L", "program": "VASP 6.6.1", "notes": ["In our tests this functional took one or more elements, which it isn't run on, to energies that seem too low by over 0.1 eV per atom. A compound could do the same."], "values": {"formation energy": -0.387}, "volume_above_measured_percent": 3.4}, {"method": "SCAN", "program": "VASP 6.6.1", "values": {"formation energy": -0.485}, "volume_above_measured_percent": 0.0}], "hybrid functionals": [{"method": "B3LYP", "program": "our DFT code", "values": {"formation energy": -0.431}, "volume_above_measured_percent": 5.1, "vCPU_hours": 0.68, "longest_run": "Our DFT code, B3LYP relaxation (6 atoms, 72 k-points, 6 steps): 45 s on 16 vCPUs (Intel Xeon)"}, {"method": "HSE06", "program": "our DFT code", "values": {"formation energy": -0.589}, "volume_above_measured_percent": -0.5, "vCPU_hours": 0.61, "longest_run": "Our DFT code, HSE06 single point (6 atoms, 72 k-points, spin-polarised): 54 s on 16 vCPUs (Intel Xeon)"}, {"method": "HSE06", "program": "VASP 6.6.1", "values": {"formation energy": -0.583}, "volume_above_measured_percent": -0.5}, {"method": "HSE06+D3", "program": "our DFT code", "values": {"formation energy": -0.652}, "volume_above_measured_percent": -4.1, "vCPU_hours": 0.57, "longest_run": "Our DFT code, HSE06+D3 single point (6 atoms, 108 k-points, spin-polarised): 37 s on 16 vCPUs (AMD EPYC)"}, {"method": "HSEsol", "program": "our DFT code", "values": {"formation energy": -0.633}, "volume_above_measured_percent": -2.6, "vCPU_hours": 1.7, "longest_run": "Our DFT code, HSEsol single point with band energies (6 atoms, 225 k-points, bands at 7 k-points): 2.0 min on 16 vCPUs (AMD EPYC)"}, {"method": "PBE0", "program": "our DFT code", "values": {"formation energy": -0.61}, "volume_above_measured_percent": -0.5, "vCPU_hours": 0.87, "longest_run": "Our DFT code, PBE0 single point (6 atoms, 72 k-points, spin-polarised): 70 s on 16 vCPUs (Intel Xeon)"}, {"method": "r²SCAN0", "program": "our DFT code", "values": {"formation energy": -0.654}, "volume_above_measured_percent": -1.3, "vCPU_hours": 0.91, "longest_run": "Our DFT code, r²SCAN0 single point (6 atoms, 72 k-points, spin-polarised): 83 s on 16 vCPUs (Intel Xeon)"}, {"method": "r²SCANh", "program": "our DFT code", "values": {"formation energy": -0.528}, "volume_above_measured_percent": 0.3, "vCPU_hours": 0.76, "longest_run": "Our DFT code, r²SCANh single point (6 atoms, 72 k-points, spin-polarised): 51 s on 16 vCPUs (Intel Xeon)"}]}}